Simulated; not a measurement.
{"film": "amorphous InGaZnO₄ (cooled at 270 K/ps)", "defect": "an oxygen vacancy", "method": "Plane-wave PAW DFT in our DFT code, at the one k-point (¼, ¼, ¼) and at the film's own fixed lattice. r²SCAN found the structures, with the middle of a smooth cutoff at 330 eV in the searches and then at 540 eV. HSE06, DD-PBE0 and HISS are single points at those structures, at 510 eV. DD-PBE0 has 1/ε∞ = 0.279 of exact exchange, by the film's calculated ε∞, and HISS is a double range-separated hybrid. An even number of electrons was relaxed without spin, and then tested for a lower magnetic state in r²SCAN, but in the hybrids only at saddles with a narrow gap. \"HSE06, relaxed\" is no single point, but has each structure converged again in HSE06. At each charge DFT relaxed starting structures about the site, and for a full shell that stayed there a learned potential proposed more. The lowest form at the site was taken, which needn't be the lowest in the cell. Where hops were searched, it then settled, step by step, into any lower minimum that it reaches with its electrons kept, either over less than 0.2 eV or, if that minimum is no hop away, by a way no higher than its lowest hop. Values are for the settled form unless they say otherwise. A vacancy lies at that O site of the perfect film which is left over when all O are matched to those by the least movement, so it can move while trapped electrons stay on some of the same metals. An ionised one often settles at another site, and its main level then includes that move. Annealing, which wasn't done, would let an ionised one find lower sites and the glass close up further about it, and so raise its levels. A formation energy has the Fermi level at the conduction edge, counts O from ½O₂ and H from ½H₂ at rest, and has Kumagai and Oba's correction for a charge's images. A level (q/q′) is the Fermi level at which those charges tie. Levels are counted from the same method's conduction edge in the perfect cell, with its atoms at rest, so a negative one is in the gap and a positive one in the band. A hop moves an O or H by over 1.5 Å to another site, or changes what an H is bonded to. It keeps any trapped electrons at every minimum and saddle on its way, and in r²SCAN has a barrier back of at least 0.15 eV. Its barrier is r²SCAN's highest saddle over the start, with no zero-point energy or correction for images. Where it has several, those within 0.1 eV of that one were tested too, and some lower ones, as where its prefactor is large. Its rate adds the waiting time over any of them that lengthens the wait by a quarter or more in some method. An untested one may still be the slowest. A rate is along that one way, and counts no time in any minimum but the start. A hop's end may fall further. A single hop may be undone, so these aren't the activation energies of diffusion. Rates are from harmonic transition-state theory with quantum modes and no thermal expansion, times Skodje and Truhlar's tunnelling factor for a parabolic barrier. A prefactor is one saddle's rate divided by exp(−barrier/kT), so it includes the zero-point energy, which the barrier leaves out. Every method's rate has r²SCAN's prefactor, in which any other mode within 15 cm⁻¹ of zero counts as 15. A site that has no such form, as one that traps nothing, has no value. A hop is a site's lowest of its sort in r²SCAN, even where the defect would sooner ionise. A site has no value where none of that sort was converged, and may have none where its search suggests a lower one, so those that have one needn't be typical. Nor has it one in a method in which the hop is shallow, with a filled level at its start or a counted saddle over the conduction edge or within 0.3 eV of it. Two sites of a cell that give the same values, as where they lead to one form, count once. Each quantity is over the sites that have it in all the methods shown, and a method that lacks over a fifth of its sites isn't shown. Sites are grouped by the metals about the vacant site, the hydroxyl's O or the hydride, and for a level about the O that was taken out.", "film's_making": "The film is modelled by 8 cubic, periodic and stoichiometric cells of 168 atoms, with no surface and no hydrogen of their own. A learned potential cooled each from a melt, at 270 K/ps from 1,900 to 700 K, at no pressure. r²SCAN relaxed the cells to zero pressure, though a cube keeps a shear stress of about 1 GPa, and aged them: it put a vacancy (neutral, and +2) or a proton at each O, or a hydride beside each metal atom, relaxed, undid that and relaxed again, and kept any form that was over 0.04 eV lower with no O–O or metal–metal bond. A wider search can still find lower ones. A sputtered or ALD film isn't made so, and its structure may differ.", "known_errors": {"levels": "At 34 sites r²SCAN's search was repeated with twice the effort and another seed. Of their 60 forms, 49 kept their energy within 0.05 eV. Seven came out lower, by up to 0.4 eV (about 30% of r²SCAN's gap), and four higher, by up to 0.75. Forms in five compositions were relaxed again in cells eight times as large, in r²SCAN at the lower cutoff and with no new search. Some bare vacancies then gave their electrons to the band, and fell by 0.4 to 1.5 eV (30% of r²SCAN's gap or more), so the small cell can hold forms that a film wouldn't. They were all three neutral ones whose filled level lay within 0.3 eV of the conduction edge, three of 13 from there to 0.7, and seven of nine at +1 within 0.6, but none of 13 deeper forms. With electrons kept at the defect, 39 levels moved by 0.05 eV (root mean square; 4% of that gap), and 81 formation energies by 0.06, but 20 others, in which more than five atoms move over 0.5 Å, by 0.18 (15%). At the same structures, 16 r²SCAN levels differed in VASP by 0.04 eV, and 40 formation energies by 0.07 (root mean squares; 3 and 5% of the gap). From each method's conduction edge, 29 levels lay on average 0.57 eV higher in r²SCAN than in the RPA with G₀W₀'s edge, and 0.40 higher in HSE06 (19 and 14% of G₀W₀'s gap). DD-PBE0's and HISS's differed from the RPA's by 2 and 5% of it (root mean squares), though their gaps are 17% wider. Where the ionised vacancy barely stays at its site, how far it settles depends on the search. ", "hops": "At 34 sites r²SCAN's search was repeated with twice the effort and another seed. Of their 50 lowest barriers, 37 stayed within 0.05 eV. The rest moved by a median of 24%, and three several-fold, mostly as the defect began in another form. At the full cutoff and with opposite finite differences, 12 hops' r²SCAN prefactors moved by 0.08 of a decade (root mean square; 20%), but the harmonic approximation itself wasn't tested. Converged again in cells eight times as large, in r²SCAN at the lower cutoff, 61 barriers moved by 0.10 eV (root mean square; 12% of their mean), and most where the defect rearranges the film widely. Nine more had saddles whose filled level lay over r²SCAN's conduction edge or within 0.3 eV of it, and at least four of those ionised. Even with their electrons kept at the defect, the nine fell by 25% on average (17% in HSE06 at those structures), and two by over 75%. At the same structures, 31 r²SCAN barriers differed in VASP by 0.05 eV (root mean square; 6%). Against the RPA at the same structures, 36 barriers of defects with H were on average 12% lower in r²SCAN, and 7 to 8% in HSE06 and DD-PBE0, while HISS's scattered by 12%. For 24 of bare vacancies, the root mean square difference was 5% in HSE06 and DD-PBE0, 10% in r²SCAN and 14% in HISS. "}, "lab_check": {"levels": "We found no measured thermodynamic level or formation energy of this defect in an amorphous film, so those and their trends with composition are unchecked. In crystalline ZnO, each method makes the vacancy deep, with no stable +1 charge, as is observed. Its filled level's depth there was 32% (1.0 eV) less than its absorption peak's energy in HSE06, which misses our bar of 0.8 eV, and 9 to 11% less in DD-PBE0 and HISS. With no bar set, 53 neutral vacancies' filled levels in amorphous InGaZnO₄ were compared with the mean optical depths of states in two sorts of transistor, which were put down to vacancies only by comparison with DFT. On average HSE06's were 17 and 31% too shallow, DD-PBE0's 36 and 13% too deep, and HISS's within 15%. HSE06's gap of amorphous InGaZnO₄ is 21% under measured ones, and DD-PBE0's and HISS's are 8 to 9% over.", "hops": "We found no measured barrier or rate that is known to be this defect's, so these values are unchecked. Models of films' anneals and transistors' drift that were built on like calculations have missed their tests against measurements."}, "density_g/cm³": 5.75, "sites": "32 in 8 cells, each chosen at random, apart from its cell's others", "of_which_are_in_a_lower_form_of_their_cell,_to_which_the_defect_led,_and_needn't_be_typical": 10, "the level (+2/0) from the conduction edge, in eV": {"sites": 32, "note": "At 1 of those 32 sites it rests on a form that is shallow in r²SCAN, with a filled level over the conduction edge or within 0.3 eV of it, and half or more of such forms ionised in a larger cell."}, "the level (+2/0) from the conduction edge once each charge has made the most downhill of its lowest few hops, if any, in eV": {"sites": 26, "note": "At 1 of those 26 sites it rests on a form that is shallow in r²SCAN, with a filled level over the conduction edge or within 0.3 eV of it, and half or more of such forms ionised in a larger cell."}, "the level (+2/0) from the conduction edge with both charges at the chosen site, before any settling elsewhere, in eV": {"sites": 32, "note": "At 1 of those 32 sites it rests on a form that is shallow in r²SCAN, with a filled level over the conduction edge or within 0.3 eV of it, and half or more of such forms ionised in a larger cell."}, "the trapped electrons' Kohn–Sham level, where it's the highest filled one, at charge 0, from the conduction edge, in eV": {"sites": 26, "note": "It leaves out any site whose level is buried in the valence band in one of these methods, and so may be too shallow. At 1 of those 26 sites it rests on a form that is shallow in r²SCAN, with a filled level over the conduction edge or within 0.3 eV of it, and half or more of such forms ionised in a larger cell."}, "log10 of the rate per second of the lowest hop found at charge +2 (the vacancy moves), at 100 °C": {"sites": 27}, "log10 of the rate per second of the lowest hop found at charge +2 (the vacancy moves), at 250 °C": {"sites": 27}, "log10 of the rate per second of the lowest hop found at charge +2 (the vacancy moves), at 400 °C": {"sites": 27, "note": "At 1 of the 32 sites the hop is too fast for the theory in some method, and the mean takes its formula's rate all the same, up to kT/h."}, "log10 of the rate per second of the lowest hop found at charge 0 (the vacancy moves), at 100 °C": {"sites": 18}, "log10 of the rate per second of the lowest hop found at charge 0 (the vacancy moves), at 250 °C": {"sites": 18}, "log10 of the rate per second of the lowest hop found at charge 0 (the vacancy moves), at 400 °C": {"sites": 18}}